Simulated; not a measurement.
{"formula": "KSi", "space_group": "P-43n", "property": "electric field gradients and quadrupole couplings", "method": {"name": "r²SCAN", "program": "dft", "known_error": "In our tests on 74 crystals, 83 quadrupole couplings of various elements lay typically 10% from the measured ones, and within 25% four times in five, though small ones can be far off."}, "notes": ["The gradients are for atoms at rest. Vzz is the tensor's principal value of largest size. A coupling is the size of eQVzz/h, for the isotope's tabulated quadrupole moment Q (Stone, IAEA, INDC(NDS)-0833, 2021). A site's number counts its element's sites in the structure's order.", "The remaining notes are on the crystal's structure and ground state.", "The gap in r²SCAN is typically 20 to 30% too narrow, by our tests."], "structure": {"cell": {"a": 12.621}, "sites": [["K", "8e", 0.1663, 0.1663, 0.1663], ["K", "24i", 0.0658, 0.1407, 0.6634], ["Si", "8e", 0.4324, 0.4324, 0.4324], ["Si", "24i", 0.0623, 0.4269, 0.6831]], "relaxed_in": "r²SCAN", "starting_structure": "a measured one from the Crystallography Open Database"}, "values": {"sites": {"K1": {"Vzz_1e21_V_per_m2": -1.03, "asymmetry": 0.0, "Vzz_axis": "along ⟨111⟩", "isotope": "39K", "quadrupole_coupling_size_MHz": 1.51, "highest_NQR_line_MHz": 0.754}, "K2": {"Vzz_1e21_V_per_m2": -1.17, "asymmetry": 0.72, "Vzz_axis": "at 25° to its shortest bond (to Si)", "isotope": "39K", "quadrupole_coupling_size_MHz": 1.7, "highest_NQR_line_MHz": 0.92}, "Si1": {"Vzz_1e21_V_per_m2": -0.98, "asymmetry": 0.0}, "Si2": {"Vzz_1e21_V_per_m2": -1.33, "asymmetry": 0.09}}}, "ground_state": {"method": "r²SCAN", "program": "dft", "energy_above_hull_meV_per_atom": 0, "magnetic_order": "none"}, "run_times": {"this_property": ["r²SCAN single point with electric field gradients (64 atoms, 3×3×3 k-mesh): 32 s on 16 vCPUs (Intel Xeon)."]}}